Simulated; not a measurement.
{"formula": "CePd2In4", "space_group": "Pnma", "property": "relaxed structure and formation energy", "method": {"name": "r²SCAN", "program": "dft", "known_error": "On alloys and other crystals with few anions or none in our tests, it missed measured formation enthalpies by 0.05 eV per atom and volumes by 1.5% on average. Its competing phases and elements may have used any of our builds. Put on one zero, their energies agreed within 0.13 meV per atom in nine of ten, but about one magnetic run in fifty ended in another state."}, "notes": ["The hull is built from a list of measured and predicted phases of these elements, in the same method. Most of those were relaxed by a learned potential and then loosely by DFT, which in a few left the potential's cell as it was.", "In our tests the cohesive energies of 22 transition metals missed by 0.4 eV per atom on average, and a compound carries its elements' errors in proportion.", "The states at the Fermi level are averaged over about 0.1 eV.", "A label such as Pd1 counts that element's sites, in the structure's order.", "The formation energy is relative to fcc Ce, fcc Pd (ferromagnetic in r²SCAN, unlike the real metal; the moments lower that metal by about 10 meV per Pd atom) and tetragonal In.", "Our list of phases has no other structure of this formula, so none was compared.", "r²SCAN leaves the 4f electron of trivalent Ce at the Fermi level, which can make an insulator a metal. A partly filled 4f shell has several states in r²SCAN, and a calculation can end in one that is up to 0.1 eV per atom above the lowest.", "r²SCAN can give a metal moments that are too large, or that the real one lacks, and can choose the wrong order.", "The moment on Ce is the spin alone, without the orbital moment, which opposes the spin and is usually larger."], "structure": {"cell": {"a": 18.555, "b": 4.618, "c": 7.159}, "sites": [["Ce", "4c", 0.139, 0.25, 0.0212], ["Pd", "4c", 0.2168, 0.25, 0.5325], ["Pd", "4c", 0.4616, 0.25, 0.7448], ["In", "4c", 0.071, 0.25, 0.495], ["In", "4c", 0.3067, 0.25, 0.233], ["In", "4c", 0.3148, 0.25, 0.8233], ["In", "4c", 0.465, 0.25, 0.343]], "relaxed_in": "r²SCAN", "before_relaxation": {"source": "a calculated one from the Materials Project", "space_group": "Pnma", "cell": {"a": 18.334, "b": 4.529, "c": 7.326}, "sites": [["Ce", "4c", 0.142, 0.25, 0.0401], ["Pd", "4c", 0.2224, 0.25, 0.5487], ["Pd", "4c", 0.4572, 0.25, 0.7386], ["In", "4c", 0.0706, 0.25, 0.5116], ["In", "4c", 0.3088, 0.25, 0.2463], ["In", "4c", 0.314, 0.25, 0.8449], ["In", "4c", 0.4665, 0.25, 0.3538]]}}, "values": {"formation_energy_eV_per_atom": -0.66, "energy_above_hull_meV_per_atom": 0, "cohesive_energy_eV_per_atom": 3.77, "band_gap_eV": 0.0, "states_at_fermi_level_per_eV_per_atom": 0.38, "unenhanced_sommerfeld_coefficient_mJ_per_K2_per_mol_of_atoms": 0.9, "density_g_per_cm3": 8.79, "volume_Å3_per_atom": 21.91, "magnetic_order": "antiferromagnetic", "kind_of_order_is_decided_in_this_method": true, "net_moment_μB_per_formula_unit": 0.0, "dimensions_of_bonding": 3, "is_polar": false, "nearest_neighbours_Å": {"Pd–In": 2.72, "Ce–In": 3.26}, "neighbours": {"Ce": "11 In at 3.26 to 3.97 Å and 7 Pd at 3.37 to 3.94 Å", "Pd1": "7 In at 2.72 to 2.81 Å and 2 Ce at 3.54 Å", "Pd2": "7 In at 2.75 to 2.98 Å and 2 Ce at 3.37 Å", "In1": "4 Pd (1 at 2.72, 1 at 2.75 and 2 at 2.98 Å), 9 In at 3.12 to 3.66 Å and 2 Ce at 3.62 and 3.97 Å", "In2": "3 Pd (1 at 2.72 and 2 at 2.75 Å), 4 In (1 at 2.94, 1 at 3.04 and 2 at 3.29 Å) and 3 Ce (2 at 3.26 and 1 at 3.46 Å)", "In3": "4 Pd (1 at 2.76, 1 at 2.78 and 2 at 2.81 Å), 5 In (1 at 2.94, 2 at 3.29 and 2 at 3.37 Å) and 3 Ce (2 at 3.28 and 1 at 3.56 Å)", "In4": "3 Pd (2 at 2.75 and 1 at 2.88 Å), 6 In at 3.04 to 3.47 Å and 3 Ce (2 at 3.27 and 1 at 3.37 Å)"}, "lowest_mixture_of_other_formulas": [{"formula": "Ce4Pd10In21", "space_group": "C2/m", "share_of_atoms": 0.652, "formation_energy_eV_per_atom": -0.624, "structure_is_from": "the Materials Project"}, {"formula": "Ce2Pd3In5", "space_group": "Cmc2_1", "share_of_atoms": 0.311, "formation_energy_eV_per_atom": -0.718, "structure_is_from": "Alexandria"}, {"formula": "CePdIn4", "space_group": "Cmcm", "share_of_atoms": 0.037, "formation_energy_eV_per_atom": -0.596, "structure_is_from": "the Materials Project"}], "energy_above_that_mixture_meV_per_atom": -8}, "notes_on_the_results": {"notes": ["DFT reaches this structure both by itself and after a learned potential has taken the relaxation's first steps. No distortion of lower symmetry was looked for, except any that an order of spins or orbitals brings, so the crystal may be unstable against one.", "The relaxed crystal is itself among the listed phases, one from the Materials Project, and the Materials Project or the COD lists a sample in its space group."]}, "run_times": {"relaxation_and_ground_state": ["The learned potential PET-MAD, first guess at the structure, which DFT may not use (28 atoms): 13 s on 4 vCPUs (Intel Xeon).", "r²SCAN single point, 2 runs (28 atoms, 16 k-points, spin-polarised): 5.2 to 7.6 min each on 4 vCPUs (AMD EPYC).", "r²SCAN single point, 9 runs (spin-polarised): from 3.8 min (28 atoms, 96 k-points, light settings) to 20 min (28 atoms, 160 k-points) on 32 vCPUs, summing to 1.7 h.", "r²SCAN single point, 5 runs (spin-polarised): from 2.1 min (28 atoms, 96 k-points, light settings) to 73 min (56 atoms, 80 k-points) on 16 vCPUs (AMD EPYC), summing to 2.0 h.", "r²SCAN relaxation, 4 runs (spin-polarised): from 7.4 min (28 atoms, 24 k-points, 5 steps) to 1.8 h (56 atoms, 80 k-points, 4 steps) on 16 vCPUs (AMD EPYC), summing to 2.4 h.", "r²SCAN relaxation (28 atoms, 140 k-points, spin-polarised, 4 steps): 33 min on 32 vCPUs (AMD EPYC).", "r²SCAN single point (28 atoms, 84 k-points, light settings): 17 s on 16 vCPUs (AMD EPYC).", "r²SCAN relaxation, with its SCF unconverged (28 atoms, 140 k-points, spin-polarised): 12 min on 16 vCPUs (AMD EPYC).", "r²SCAN single point, with its SCF unconverged (28 atoms, 160 k-points, spin-polarised): 14 min on 16 vCPUs (AMD EPYC).", "r²SCAN single point with band energies, with its SCF unconverged (56 atoms, 80 k-points, bands at 99 k-points, spin-polarised): 66 min on 16 vCPUs (AMD EPYC).", "r²SCAN single point with band energies (56 atoms, 80 k-points, bands at 99 k-points, spin-polarised): 59 min on 16 vCPUs (AMD EPYC).", "Together these used 183 vCPU-hours."]}}